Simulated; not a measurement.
{"formula": "BaSi2O2N2", "space_group": "Cmc2_1", "property": "Pockels effect", "method": {"name": "r²SCAN perturbation theory for χ⁽²⁾, the Raman tensors, the Born charges and the vibrations at Γ, in a clamped cell at 0 K and at low optical frequency", "program": "The DFT code, with our own scripts for combining those by Veithen, Gonze and Ghosez's formula", "known_error": "In our tests on ten bulk crystals with gaps over 1.5 eV in r²SCAN, a main entry was typically 16% from the measured one and 0.6 to 1.3 times it, but three or four times off against films of AlN and GaN, and other entries were rougher."}, "notes": ["r is in Voigt's notation, with x, y and z along a, b and c. Symmetry gives the entries that aren't listed, and all change sign in the inverted crystal.", "Each largest value is over all polarisations of the light and directions of the field. The field's sense, which isn't given, is the one that makes r positive, and its parts' signs follow that.", "A field E changes the refractive index n by −n³rE/2.", "The remaining notes are on the crystal's structure and ground state.", "The gap in r²SCAN is typically 20 to 30% too narrow, by our tests."], "structure": {"cell": {"a": 14.407, "b": 5.333, "c": 4.834}, "sites": [["Ba", "4a", 0, 0.2442, 0], ["Si", "8b", 0.1999, 0.3386, 0.4469], ["O", "8b", 0.0932, 0.2618, 0.5014], ["N", "8b", 0.2207, 0.3676, 0.0927]], "relaxed_in": "r²SCAN", "starting_structure": "a calculated one from the Alexandria database"}, "values": {"largest_r_pm_per_V": 1.44, "largest_n3r_pm_per_V": 9.93, "largest_n3r_over_the_permittivity_along_the_field_pm_per_V": 0.69, "of_the_largest_r": {"light_polarised": "at θ = 45° from z and φ = 90° from x", "field": "at θ = 83° from z and φ = 90° from x", "electrons_part_pm_per_V": -0.18, "ions_part_pm_per_V": 1.62, "clamped_permittivity_along_the_field": 35.8, "vibrations_that_give_most": [{"frequency_cm-1": 45, "part_pm_per_V": 1.66, "kinetic_energy": "46% on Ba, 25% on Si, 17% on O and 12% on N"}]}, "of_the_largest_n3r_over_the_permittivity": {"light_polarised": "at θ = 46° from z and φ = 0° from x", "field": "at θ = 81° from z and φ = 0° from x", "refractive_index": 1.899, "r_pm_per_V": 1.0, "electrons_part_pm_per_V": 0.49, "ions_part_pm_per_V": 0.52, "clamped_permittivity_along_the_field": 10.0, "vibrations_that_give_most": [{"frequency_cm-1": 145, "part_pm_per_V": 0.46, "kinetic_energy": "45% on Ba, 21% on N, 20% on Si and 14% on O"}, {"frequency_cm-1": 282, "part_pm_per_V": 0.18, "kinetic_energy": "92% on O"}]}, "r_pm_per_V": {"r42": 1.43, "r51": -0.98, "r13": -0.66, "r33": 0.28, "r23": 0.07}, "electrons_parts_pm_per_V": {"r42": -0.18, "r51": -0.47, "r13": -0.49, "r33": 0.18, "r23": -0.19}, "ions_parts_pm_per_V": {"r42": 1.61, "r51": -0.52, "r13": -0.16, "r33": 0.1, "r23": 0.25}, "refractive_indices_for_light_polarised": {"along a": 1.876, "along b": 1.882, "along c": 1.925}}, "ground_state": {"method": "r²SCAN", "program": "dft", "energy_above_hull_meV_per_atom": 0, "magnetic_order": "none"}, "notes_on_the_results": {"notes": ["The electrons' response keeps r²SCAN's own gap, which is about 3.6 eV on its k-mesh, though a mesh can miss the band edges. The cell is clamped, as above its acoustic resonances, so the part that a piezoelectric strain adds is left out.", "An assumed error of 0.06 eV/Å² in the force constants could change the largest r by about 0.42 pm/V.", "The product n³r is largest for about the same light and field as r."]}, "run_times": {"this_property": ["r²SCAN DFPT Raman tensors and χ⁽²⁾ with their ground state (14 atoms, 36 k-points, 5×5×5 k-mesh for the density and further k-points of its own for the field's response): 31 s on 16 vCPUs (AMD EPYC).", "r²SCAN DFPT Γ-point phonons, permittivity and Born charges with their ground state (14 atoms, 75 k-points, further k-points of its own for the field's response): 26 s on 16 vCPUs (AMD EPYC).", "Together these used 15 vCPU-minutes."]}}